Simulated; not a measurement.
{"what": "the O 1s and Si 2p XPS lines at a defect", "defect": "interstitial H", "place": "0.9 Å into the amorphous SiO₂ from interface 1, monoclinic HfO₂(001) under amorphous SiO₂", "stack": "monoclinic HfO₂(001) on amorphous SiO₂", "series": ["XPS lines: interstitial H in a stack of monoclinic HfO₂(001) on amorphous SiO₂, by its depth at interface 1, monoclinic HfO₂(001) under amorphous SiO₂"], "model": "The clean cell has 267 atoms and is 11.5 × 11.6 Å in the plane. It repeats 13 Å of monoclinic HfO₂ and 14 Å of amorphous SiO₂, with no vacuum. The periodic stack has 13 Å of monoclinic HfO₂(001), at its own lattice, and 14 Å of amorphous SiO₂, with two abrupt interfaces and no hydrogen. The glass was melted and quenched between the crystal's faces, with springs to keep the crystal whole, on the learned potential NEP89, and then annealed on the learned potential PET-MAD, while a restraint kept the layers from polarising along the normal. This one was chosen from 8 that r²SCAN relaxed, by their energies, gaps, built-in fields and odd coordinations. r²SCAN aged it by keeping whichever of 377 local disturbances lowered it, and relaxed its atoms and its period. It is one model of many possible local structures.", "method": "XPS binding energies by ΔSCF in VASP 6.6.1, with plane waves to 420 eV and PAW potentials, in the screened hybrid HSE06, the meta-GGA r²SCAN and the GGA PBEsol, each self-consistent. A binding energy is the total energy with one core electron taken from one atom, less the ground state's, with the atoms held. The valence electrons relax about the hole. The hole is spherical and has no spin, and the other core electrons are frozen, so there are no multiplets, spin–orbit splittings, satellites or widths. The structures were relaxed beforehand in our DFT code's HSE06. The runs have the one k-point (¼, ¼, ¼). The electron leaves the cell, and the hole's periodic images are removed by this study's own solution of Komsa and Pasquarello's model, with the layers' calculated optical permittivities. That leaves a lone hole at its nearest interface, with the thick layer on each side going on for ever, and with any layer of under 8.5 Å between them as it is. No layer has free carriers. The defect has the lowest form that a search found near its site, from starts that were built by rule or proposed by learned potentials. It's named as it was built, and its bonds show what it became. Only a few of the added and near atoms have a hole. Most near ones were picked for a bond to an added atom or for the largest change of their potential in our DFT code, so they aren't typical. Each charge has the spin that a search for lower electronic states found in our DFT code, and keeps it with the hole. Of the charges that stayed at the defect, those given are up to three that HSE06 has lowest as the Fermi level crosses the gap of monoclinic HfO₂, with the one at its top, and the neutral one of a bare O vacancy. None under −4 was tried, and those over +4 only for some impurities and added protons. The defect's own images are removed by that model too, with static permittivities, and its cell is lined up with the clean stack at the far atoms. The PAW files are H, Hf_sv_GW, O and Si_GW. VASP's warning from BRMIX comes once, as a charged cell's run starts from neutral atoms' densities, and is harmless there. Where mixing didn't settle, a run went on by direct minimisation, and any error from FEXCP is that first try's.", "known_errors": "Against measurements, this study's HSE06 values (r²SCAN's at metals) were off on average by 0.32 eV (28.4%) in 55 shifts of atoms at interfaces or defects (with the right sign in 50 of the 51 of 0.3 eV or more), 0.33 eV (12.1%) in 16 shifts between layers (with the right sign in 16 of the 16 of 0.3 eV or more) and 0.42 eV (42% of a typical shift of 1 eV) in 38 lines counted from another element's or from a metal's Fermi level. Our marks are 25% with nine right signs in ten for each of the first two groups, and 0.5 eV for the third. By those, the first misses. Without GeO₂'s values, whose miss led us to change Ge's PAW file, the first group was 0.29 eV (26.6%) off, and the first misses. 49 more measured values have no calculated one. A measured peak's assignment to a bonding is itself often inferred, and some were measured on another shell, as Ga's and Ge's 3d. Of the shifts in the first two groups, O's 12 were 0.50 eV (32.1%) off; Si's 36 were 0.20 eV (10.8%) off. As a test of the frozen core, HSE06's shifts between gas molecules were set against all-electron ΔSCF in PySCF: O 1s was, on average over 15 shifts, 0.02 eV (1%) off; Si 2p was, on average over 5 shifts, 0.26 eV (12%) too large. In r²SCAN, a cell of twice the area moved six shifts in three clean stacks by up to 0.04 eV (4% of a shift of 1 eV), and a 4 × 4 mesh of k-points by up to 0.01. A shift between two layers includes this model's interface dipole. Its error can only be judged from the band offsets, which have the functional's own error too. In our DFT code's HSE06 its barrier for holes from monoclinic HfO₂ into amorphous SiO₂, as a mean over its interfaces, is 0.44 eV (43%) under the median of 2 laboratories' measurements. Over this study's defects the size checks average 0.02, 0.03 and 0.07 eV at charges 0, ±1 and ±2 (about 9, 3 and 6% of the initial-state changes), though far-reaching forms have none. At ±3 and ±4, where few have one, the correction for the defect's images averages 0.4 eV (25%). No higher charge has one, so those are the least sure. ", "conventions": "A shift is positive where the binding energy is higher, and counts from a layer's mean line in the clean stack: O 1s from that of the monoclinic HfO₂ and Si 2p from that of the amorphous SiO₂. A mean line is that of the layer's regular inner atoms, with their mean initial state and the mean screening of up to three of them. A shift's initial-state part is that of the core's Kohn–Sham level in the ground state, and its final-state part is the rest, which comes from how the hole is screened. Each binding energy is calculated as a difference from the same line in a gas, and put on an absolute scale by the measured O 1s at 539.9 eV in H₂O (as given in Huang, J. Chem. Theory Comput., 20, 7990, 2024) and Si 2p at 107.3 eV in SiH₄ (as given in Ozaki, arXiv:1607.05544, 2016). A shift uses no measured value. The valence edge of monoclinic HfO₂ is its bulk's, at the layer's middle in the clean stack, in each functional's own bands, and a crystal's includes spin–orbit coupling. Its distance from this cell's last filled level is our DFT code's, with r²SCAN's for PBEsol. A measurement from the Fermi level is higher by that level's height over the edge. An IAO charge is an atom's charge in our DFT code's intrinsic atomic orbitals, in HSE06, without the hole. Atoms keep their numbers in the clean stack. A depth counts from the plane that divides two layers, which an interface's own atoms can lie on either side of. Interface 1 is monoclinic HfO₂(001) under amorphous SiO₂. Interface 2 is monoclinic HfO₂(001) over amorphous SiO₂. Added atoms follow the last. A change is an atom's binding energy with the defect, less its own in the clean stack. Places in Å count from the defect's centre, with z across the layers. A size check is what a cell of twice the area, relaxed again, would add to a line's initial-state part, going by the potential at that atom in our DFT code's HSE06. The values don't include it.", "mean_lines_of_the_clean_stack": [{"line": "O 1s", "layer": "monoclinic HfO₂", "inner_atoms": 50, "of_which_a_hole_counts_in_the_mean": 3, "shift_eV": "the zero", "O 1s binding energy from the valence edge of monoclinic HfO₂, eV": {"HSE06": 527.41, "r²SCAN": 528.12, "PBEsol": 528.53}, "standard_deviation_of_their_initial_state_shifts_in_PBEsol_eV": 0.21, "slope_of_the_layer's_initial_state_shifts_along_z_in_PBEsol_eV_per_nm": 0.04, "part of the line that is screening by the other layers, in the continuum model, eV": 0.05}, {"line": "Si 2p", "layer": "amorphous SiO₂", "inner_atoms": 20, "of_which_a_hole_counts_in_the_mean": 3, "shift_eV": "the zero", "Si 2p binding energy from the valence edge of monoclinic HfO₂, eV": {"HSE06": 100.25, "r²SCAN": 100.96, "PBEsol": 101.05}, "standard_deviation_of_their_initial_state_shifts_in_PBEsol_eV": 0.18, "slope_of_the_layer's_initial_state_shifts_along_z_in_PBEsol_eV_per_nm": 0.07, "part of the line that is screening by the other layers, in the continuum model, eV": -0.1}, {"line": "O 1s", "layer": "amorphous SiO₂", "inner_atoms": 38, "of_which_a_hole_counts_in_the_mean": 3, "shift_eV": {"HSE06": 1.82, "r²SCAN": 1.88, "PBEsol": 1.8}, "O 1s binding energy from the valence edge of monoclinic HfO₂, eV": {"HSE06": 529.23, "r²SCAN": 530.0, "PBEsol": 530.33}, "standard_deviation_of_their_initial_state_shifts_in_PBEsol_eV": 0.17, "slope_of_the_layer's_initial_state_shifts_along_z_in_PBEsol_eV_per_nm": 0.07, "part of the line that is screening by the other layers, in the continuum model, eV": -0.1}], "the_same_atoms_in_the_clean_stack": [{"atom": "O249", "place": "0.3 Å into the monoclinic HfO₂ from interface 1", "bonds_angstrom": {"Hf46": 1.928, "Hf45": 1.957}, "bond_angles_degrees": [121], "iao_charge": -0.71, "O 1s shift, eV": {"HSE06": -0.89, "r²SCAN": -0.84, "PBEsol": -0.8}, "parts_of_PBEsol's_shift_eV": {"initial_state": -0.88, "final_state": 0.08}}, {"atom": "Si189", "place": "1.2 Å into the amorphous SiO₂ from interface 1", "bonds_angstrom": {"O242": 1.591, "O232": 1.606, "O244": 1.619, "O248": 1.691}, "iao_charge": 1.8, "Si 2p shift, eV": {"HSE06": -0.14, "r²SCAN": -0.17, "PBEsol": -0.2}, "parts_of_PBEsol's_shift_eV": {"initial_state": 0.21, "final_state": -0.41}}, {"atom": "O248", "place": "0.6 Å into the amorphous SiO₂ from interface 1", "bonds_angstrom": {"Si189": 1.691, "Si171": 1.699, "Hf48": 2.331}, "bond_angles_degrees": [91, 116, 153], "iao_charge": -0.88, "O 1s shift, eV": {"HSE06": 2.11, "r²SCAN": 2.14, "PBEsol": 2.0}, "parts_of_PBEsol's_shift_eV": {"initial_state": 1.03, "final_state": 0.97}}], "with_the_defect": [{"charge": "+1", "net_spin_moment_mu_B": 0, "Fermi levels at which our DFT code's HSE06 has it lowest of the charges that stayed at the defect, in eV over the valence edge of monoclinic HfO₂ where that layer comes nearest, in a gap of 5.68 eV": [0.0, 4.33], "place": "0.4 Å into the amorphous SiO₂ from interface 1", "new_bonds_angstrom": {"O249–H268": 0.96}, "atoms_with_a_hole": [{"atom": "O249", "which": "bonded to the added H", "place": "0.3 Å into the monoclinic HfO₂ from interface 1", "bonds_angstrom": {"H268": 0.961, "Hf46": 2.093, "Hf45": 2.113}, "bond_angles_degrees": [117, 119, 121], "iao_charge": -0.73, "O 1s shift, eV": {"HSE06": 2.0, "r²SCAN": 2.0, "PBEsol": 1.83}, "parts_of_PBEsol's_shift_eV": {"initial_state": 0.89, "final_state": 0.94}, "change_eV": {"HSE06": 2.89, "r²SCAN": 2.84, "PBEsol": 2.63}, "parts_of_PBEsol's_change_eV": {"initial_state": 1.77, "final_state": 0.86}, "size_check_eV": -0.02}, {"atom": "Si189", "which": "5.5 Å from the defect's centre", "place": "1.2 Å into the amorphous SiO₂ from interface 1", "bonds_angstrom": {"O242": 1.592, "O232": 1.604, "O244": 1.622, "O248": 1.69}, "iao_charge": 1.8, "Si 2p shift, eV": {"HSE06": 0.11, "r²SCAN": 0.07, "PBEsol": 0.01}, "parts_of_PBEsol's_shift_eV": {"initial_state": 0.42, "final_state": -0.41}, "change_eV": {"HSE06": 0.24, "r²SCAN": 0.24, "PBEsol": 0.22}, "parts_of_PBEsol's_change_eV": {"initial_state": 0.22, "final_state": 0.0}, "size_check_eV": -0.01}, {"atom": "O248", "which": "6.4 Å from the defect's centre", "place": "0.6 Å into the amorphous SiO₂ from interface 1", "bonds_angstrom": {"Si189": 1.69, "Si171": 1.7, "Hf48": 2.322}, "bond_angles_degrees": [91, 117, 152], "iao_charge": -0.88, "O 1s shift, eV": {"HSE06": 2.32, "r²SCAN": 2.34, "PBEsol": 2.18}, "parts_of_PBEsol's_shift_eV": {"initial_state": 1.21, "final_state": 0.97}, "change_eV": {"HSE06": 0.21, "r²SCAN": 0.2, "PBEsol": 0.18}, "parts_of_PBEsol's_change_eV": {"initial_state": 0.18, "final_state": 0.0}, "size_check_eV": -0.01}], "near_atoms_angstrom": {"H268": [0.0, 0.0, 0.0], "O249": [0.57, 0.2, -0.75], "O211": [0.57, 1.36, 1.61], "O197": [-1.16, -0.55, 2.07], "O138": [0.32, -2.49, -0.28], "Si163": [0.17, 0.15, 2.63], "Hf45": [1.43, -1.4, -1.83], "Hf46": [0.53, 2.08, -1.67], "Si161": [2.08, 1.66, 1.04], "O241": [-2.55, -0.78, -1.05], "O146": [2.8, 0.18, 0.78], "O122": [-1.21, 1.42, -2.35], "O202": [1.38, -0.94, 2.59], "O149": [2.03, 2.53, -0.31], "O117": [-0.47, -1.7, -2.76], "Hf47": [-1.78, -2.56, -1.08], "O106": [1.1, 0.54, -3.17], "Si189": [-5.02, 2.03, 0.76], "O248": [-5.27, 3.57, 0.12]}, "PBEsol's initial-state changes of the near atoms' lines, with no hole, eV": {"O249 1s": 1.77, "O211 1s": 0.59, "O197 1s": 0.5, "O138 1s": 0.39, "Si163 2p": 0.44, "Hf45 4f": 0.7, "Hf46 4f": 0.86, "Si161 2p": 0.42, "O241 1s": 0.31, "O146 1s": 0.48, "O122 1s": 0.32, "O202 1s": 0.43, "O149 1s": 0.51, "O117 1s": 0.29, "Hf47 4f": 0.27, "O106 1s": 0.41}}, {"charge": "−1", "net_spin_moment_mu_B": 0, "Fermi levels at which our DFT code's HSE06 has it lowest of the charges that stayed at the defect, in eV over the valence edge of monoclinic HfO₂ where that layer comes nearest, in a gap of 5.68 eV": [4.34, 5.68], "place": "1.3 Å into the amorphous SiO₂ from interface 1", "new_bonds_angstrom": {"O133–Si171": 2.03, "Si189–H268": 1.44}, "broken_bonds_angstrom": {"Si189–O248": 2.87}, "atoms_with_a_hole": [{"atom": "O249", "which": "5.2 Å from the defect's centre", "place": "0.3 Å into the monoclinic HfO₂ from interface 1", "bonds_angstrom": {"Hf46": 1.932, "Hf45": 1.961}, "bond_angles_degrees": [121], "iao_charge": -0.72, "O 1s shift, eV": {"HSE06": -1.08, "r²SCAN": -1.02, "PBEsol": -0.97}, "parts_of_PBEsol's_shift_eV": {"initial_state": -1.07, "final_state": 0.1}, "change_eV": {"HSE06": -0.19, "r²SCAN": -0.18, "PBEsol": -0.17}, "parts_of_PBEsol's_change_eV": {"initial_state": -0.18, "final_state": 0.01}, "size_check_eV": 0.02}, {"atom": "Si189", "which": "bonded to the added H", "place": "1.5 Å into the amorphous SiO₂ from interface 1", "bonds_angstrom": {"H268": 1.44, "O232": 1.608, "O244": 1.634, "O242": 1.641}, "iao_charge": 1.53, "Si 2p shift, eV": {"HSE06": -1.89, "r²SCAN": -1.9, "PBEsol": -1.82}, "parts_of_PBEsol's_shift_eV": {"initial_state": -1.34, "final_state": -0.48}, "change_eV": {"HSE06": -1.75, "r²SCAN": -1.73, "PBEsol": -1.62}, "parts_of_PBEsol's_change_eV": {"initial_state": -1.55, "final_state": -0.07}, "size_check_eV": 0.04}, {"atom": "O248", "which": "2.2 Å from the defect's centre", "place": "0.5 Å into the amorphous SiO₂ from interface 1", "bonds_angstrom": {"Si171": 1.629, "Hf48": 1.99}, "bond_angles_degrees": [103], "iao_charge": -0.88, "O 1s shift, eV": {"HSE06": -1.06, "r²SCAN": -1.02, "PBEsol": -0.97}, "parts_of_PBEsol's_shift_eV": {"initial_state": -1.61, "final_state": 0.64}, "change_eV": {"HSE06": -3.17, "r²SCAN": -3.16, "PBEsol": -2.97}, "parts_of_PBEsol's_change_eV": {"initial_state": -2.64, "final_state": -0.33}, "size_check_eV": 0.12}], "near_atoms_angstrom": {"H268": [0.0, 0.0, 0.0], "Si189": [0.98, -1.02, 0.25], "O248": [1.15, 1.67, -0.73], "O242": [0.2, -2.0, 1.31], "O191": [-0.99, -0.96, -2.02], "O267": [-2.01, -0.39, 1.36], "O232": [2.23, -0.45, 1.09], "O244": [1.41, -1.83, -1.11], "Si178": [-1.04, -1.42, 2.18], "Si171": [0.2, 2.99, -0.81], "Si161": [-3.01, -0.93, 0.18], "O135": [-1.26, 2.5, -1.48], "Hf44": [-1.5, 0.75, -2.7], "O149": [-3.1, 0.09, -1.07], "O146": [-2.33, -2.45, -0.03], "O121": [0.44, 1.13, -3.22], "O142": [0.11, 3.4, 0.74], "O249": [-4.41, -2.22, -1.56]}, "PBEsol's initial-state changes of the near atoms' lines, with no hole, eV": {"Si189 2p": -1.55, "O248 1s": -2.64, "O242 1s": -0.45, "O191 1s": -0.3, "O267 1s": -0.33, "O232 1s": -0.53, "O244 1s": -0.36, "Si178 2p": -0.35, "Si171 2p": -0.98, "Si161 2p": -0.16, "O135 1s": -0.59, "Hf44 4f": -0.21, "O149 1s": -0.28, "O146 1s": -0.1, "O121 1s": -0.35, "O142 1s": -0.81}}], "agreement_of_the_functionals_on_the_changes": {"margin": 0.1, "all methods": {"on_each_atom's_sign": {"agree": 6, "disagree": 0}, "on_each_pair's_order": {"agree": 14, "disagree": 0, "too_close_to_tell": 1}}, "r²SCAN against HSE06": {"on_each_atom's_sign": {"agree": 6, "disagree": 0}, "on_each_pair's_order": {"agree": 14, "disagree": 0, "too_close_to_tell": 1}, "mean_difference": -0.00333, "mean_absolute_difference_as_percent_of_the_mean_size": 1.2, "mean_absolute_difference_in_changes_between_atoms_as_percent_of_their_mean_size": 1.1}, "PBEsol against HSE06": {"on_each_atom's_sign": {"agree": 6, "disagree": 0}, "on_each_pair's_order": {"agree": 14, "disagree": 0, "too_close_to_tell": 1}, "mean_difference": 0.00667, "mean_absolute_difference_as_percent_of_the_mean_size": 7.8, "mean_absolute_difference_in_changes_between_atoms_as_percent_of_their_mean_size": 7.7}}, "median minutes for one hole on 32 CPUs, with each functional starting from the last one's orbitals": {"PBEsol": 7.5, "r²SCAN": 8.1, "HSE06": 41.9}, "run_times": ["single points of the ground state in VASP, in PBEsol, then r²SCAN, then HSE06, 3 runs (267 to 268 atoms): 4,507 to 6,649 s each on 32 vCPUs (AMD EPYC).", "single points with a core hole in VASP, in PBEsol, then r²SCAN, then HSE06, 18 runs (267 to 268 atoms): 2,412 to 4,860 s each on 32 vCPUs (AMD EPYC, Intel Xeon)."]}